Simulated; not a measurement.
{"formula": "Co7NiSi16", "space_group": "Fm-3m", "property": "vacancy", "of": {"defect": "Co vacancy", "site": ["Co", "4a", 0, 0, 0], "charge": 0}, "method": {"name": "r²SCAN supercell, relaxed in a fixed cell", "program": "dft", "known_error": "In 25 pure metals the vacancy's energy was 0.3 eV from the measured one on average and up to 1.1 eV off; no alloy or metallic compound was checked, and of magnetic compounds only two oxides, whose O vacancies were 0.3 and 0.9 eV too high."}, "notes": ["It is in a supercell of 96 atoms that repeats every 10.6 Å.", "In the compound the chemical potential of Co is at most its element's, and wherever it is lower, the vacancy costs less by as much.", "An element's sites are numbered in the order in which the structure lists them."], "structure": {"cell": {"a": 10.639}, "sites": [["Co", "4a", 0, 0, 0], ["Co", "24d", 0, 0.25, 0.25], ["Ni", "4b", 0.5, 0.5, 0.5], ["Si", "32f", 0.1248, 0.1248, 0.1248], ["Si", "32f", 0.3737, 0.3737, 0.3737]], "relaxed_in": "r²SCAN", "starting_structure": "an ordered model of a disordered alloy, made by putting other elements into a structure from the Materials Project or the Crystallography Open Database and relaxing it with the learned potential PET-OMat"}, "values": {"formation_energy_with_its_atom_put_in_its_element_eV": 2.03, "the_same_with_no_atom_moved_eV": 2.23, "element_as": "ferromagnetic fcc Co (space group Fm-3m, lower in r²SCAN than its usual form)", "change_of_net_moment_muB": 0.0}, "ground_state": {"method": "r²SCAN", "program": "dft", "energy_above_hull_meV_per_atom": 0, "magnetic_order": "none"}, "notes_on_the_results": {"notes": ["Of the sites that DFT relaxed, the cheapest is Co1.", "Relaxing moves the nearest atoms: 8 Si by 0.03 Å inwards on average.", "The final run's finer k-points lowered the vacancy's energy by 0.10 eV, which is included. A learned potential (PET-OMat) gave DFT its first guesses, and found no other low minimum by pushing the atoms around this vacancy. Also relaxed: Co2, 0.17 eV higher (its largest move is Si's 0.06 Å). That comparison is only on the relaxation's coarser k-points."]}, "run_times": {"this_property": ["The learned potential PET-OMat, relaxations of a supercell with a vacancy (95 atoms, 2 defect positions): 55 s on 16 vCPUs (AMD EPYC).", "r²SCAN relaxation in a fixed cell, 3 runs (3×3×3 k-mesh): from 25 s (96 atoms, 4 steps) to 48 s (95 atoms, 4 steps) on 16 vCPUs (AMD EPYC), summing to 1.7 min.", "r²SCAN single point, 8 runs: from 9 s (24 atoms, 8×8×8 k-mesh) to 72 s (95 atoms, 3×3×3 k-mesh, spin-polarised) on 16 vCPUs (AMD EPYC), summing to 5.2 min.", "r²SCAN single point (24 atoms, 108 k-points): 13 s on 4 vCPUs (AMD EPYC).", "Together these used 2.1 vCPU-hours.", "Its runs, timed or not, include those on the perfect crystal, but not any shared ones behind its element's energy."]}}